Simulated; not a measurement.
{"formula": "ZnPt3O6", "space_group": "Cmmm", "property": "orbital make-up of the electronic states", "method": {"name": "r²SCAN, with Löwdin's projections of the states", "program": "our DFT code", "known_error": "In our tests on 61 crystals, our DFT code and VASP agreed within 0.05 eV on a centre and 1 point on a share nine times in ten, but another choice of orbitals often changes a share by 10 to 60% of itself, and typically moves a centre by 0.1 eV, or by 0.3 for an early metal's d and 0.7 for a metal's p."}, "notes": ["Our DFT code projects the states on free atoms' orbitals, made orthogonal by Löwdin's method, and our own script averages over energy, so counts and shares are approximate.", "A shell's centre is the mean energy of the middle 80% of its filled states, over all its element's atoms, and its marks are the means around their 10% and 90% points. Its count includes its share of the bonds, so a formally empty shell has one too.", "What a shell has below the lowest energy that is counted, as in the 2s bands of N, O and F, is left out, so its count can be short.", "In our tests against measurement (in arXiv:1505.05245 and arXiv:2007.11150), r²SCAN put the d states of Zn and Cd 1.6 to 3.2 eV too high.", "Energies are from the valence-band top, and states are counted down to −12 eV, or −17 for Zn 3d. A shell may have gaps between its marks, so its centre is a mean and needn't be a level. Weight in a distant band can pull a mark far out, and the centre too.", "The shares of the highest filled and the lowest empty state are means over any states that are degenerate with them. Those within 0.3 eV can differ, since a flatter band nearby can outweigh that state.", "The rest of the states lies in shells that aren't named, such as most elements' outer s, or in no orbital, as between the atoms. Most metals' empty p shells aren't projected on, so their neighbours' counts and shares take in part of that weight.", "These states are calculated without spin–orbit coupling, which would split Pt 5d.", "The remaining notes are on the crystal's structure and ground state.", "The gap of an oxide of Zn, Cd, In or tetravalent Sn in r²SCAN is often half the real one."], "structure": {"cell": {"a": 7.112, "b": 9.937, "c": 3.174}, "sites": [["Zn", "2a", 0, 0, 0], ["Pt", "2b", 0.5, 0, 0], ["Pt", "4f", 0.25, 0.25, 0.5], ["O", "4j", 0, 0.1492, 0.5], ["O", "8p", 0.2109, 0.3722, 0]], "relaxed_in": "r²SCAN", "starting_structure": "a calculated one from the Materials Project"}, "values": {"filled_shells": {"Zn 3d": {"electrons_per_atom": 10.0, "centre_eV": -6.21, "lower_mark_eV": -7.2, "upper_mark_eV": -4.9}, "Pt 5d": {"electrons_per_atom": 7.9, "centre_eV": -4.24, "lower_mark_eV": -8.4, "upper_mark_eV": -1.6}, "O 2p": {"electrons_per_atom": 4.9, "centre_eV": -5.53, "lower_mark_eV": -8.6, "upper_mark_eV": -2.1}}, "shares_within_0.3_eV_of_the_valence_band_top_percent": {"Pt 5d": 78, "O 2p": 11, "the rest": 12}, "shares_within_0.3_eV_of_the_conduction_band_bottom_percent": {"Pt 5d": 56, "O 2p": 31, "the rest": 14}, "shares_of_the_highest_filled_state_percent": {"Pt 5d": 75, "O 2p": 14, "the rest": 10}, "shares_of_the_lowest_empty_state_percent": {"Pt 5d": 59, "O 2p": 29, "the rest": 12}}, "ground_state": {"method": "r²SCAN", "program": "our DFT code", "energy_above_hull_meV_per_atom": 0, "magnetic_order": "none"}, "run_times": {"this_property": ["Our DFT code, r²SCAN single point with density of states (10 atoms, 225 k-points, 1,800-point k-mesh for the density of states): 12 s on 16 vCPUs (AMD EPYC)."]}}